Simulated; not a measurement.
{"series": "AlBrI2*, on the clean faces of conductors", "what_changes": "the face", "about": "These values are gathered from the members' own records, and the series may have further members that aren't given here. A pair of members is compared in the methods that have both. The methods disagree on it if two put it in opposite orders, each by more than any stated margin, and it's otherwise too close to tell if one is within that margin. Signs are counted likewise. A percentage is null where the mean size is within the margin. Agreement between methods doesn't show that they're right.", "quantities": [{"quantity": "the energy of AlBrI2(g) → AlBrI2*, in eV", "methods_and_checks": ["Plane-wave PAW DFT. rev-vdW-DF2 made the structures and vibrations, from starts that learned potentials proposed, and r²SCAN+rVV10, optB88-vdW and RPBE are single points on those structures. optB88-vdW is close kin to rev-vdW-DF2, so their agreement shows little, and RPBE has no dispersion, so it binds large fragments too weakly. A star marks what is adsorbed. Each fragment is alone in its cell on a clean face, where a film that grows is crowded and rough. Energies are electronic, with no zero-point energy unless they say so. Against 9 binding energies of H, O and small molecules on Ru, Rh and Ir, derived from measurements, the mean absolute error was 0.33 eV (29% of the mean size) in rev-vdW-DF2, 0.49 (43%) in r²SCAN+rVV10, 0.33 (29%) in optB88-vdW and 0.29 (25%) in RPBE. In rev-vdW-DF2, all of them were too strong. RPBE's error is mostly that of NH₃ and two alkanes, which it binds too weakly or not at all. In rev-vdW-DF2, 7 differences between them of over 0.2 eV (0.61 on average) were 25% off, and 100% had the right sign. So rev-vdW-DF2 missed our pass mark (0.2 eV and 25%, with differences under 50% off and 85% right in sign). Trends between faces are barely tested. No measured case had a halogen, a precursor or a large ligand, or was on Mo or a compound. In all 26 whole reactions that were checked against tabulated enthalpies (of metal halides, carbonyls and RuO₄), all four methods put the way from the gaseous precursor to the film too far uphill, by a mean 1.6 to 1.9 eV a molecule (47% to 57% of the mean size). Their spread doesn't show this error, and how it's shared among the steps is unknown."], "members": [{"member": "Al₃Ta(110)", "rev-vdW-DF2": -2.61, "r²SCAN+rVV10": -2.7, "optB88-vdW": -2.55, "RPBE": -1.56}, {"member": "Al₃Ti(110)", "rev-vdW-DF2": -2.37, "r²SCAN+rVV10": -2.41, "optB88-vdW": -2.32, "RPBE": -1.34}, {"member": "D0₂₃-ZrAl₃(110)", "note": "In DFT 2 of its 5 starts didn't stay whole, and the lowest of those became AlBrI* + I*, so this minimum may be a high and short-lived one, whose energy is no guide to how strongly the face binds it.", "rev-vdW-DF2": -2.58, "r²SCAN+rVV10": -2.66, "optB88-vdW": -2.52, "RPBE": -1.56}, {"member": "γ-TiAl(110)", "note": "In DFT 4 of its 5 starts didn't stay whole, and the lowest of those became AlBrI* + I*, so this minimum may be a high and short-lived one, whose energy is no guide to how strongly the face binds it.", "rev-vdW-DF2": -2.26, "r²SCAN+rVV10": -2.37, "optB88-vdW": -2.23, "RPBE": -1.3}], "agreement": {"margin": 0.05, "all methods but RPBE": {"on_each_member's_sign": {"agree": 4, "disagree": 0}, "on_each_pair's_order": {"agree": 4, "disagree": 0, "too_close_to_tell": 2}}, "all methods": {"on_each_member's_sign": {"agree": 4, "disagree": 0}, "on_each_pair's_order": {"agree": 4, "disagree": 0, "too_close_to_tell": 2}}, "r²SCAN+rVV10 against rev-vdW-DF2": {"on_each_member's_sign": {"agree": 4, "disagree": 0}, "on_each_pair's_order": {"agree": 4, "disagree": 0, "too_close_to_tell": 2}, "mean_difference": -0.08, "mean_absolute_difference_as_percent_of_the_mean_size": 3.3, "mean_absolute_difference_in_changes_between_members_as_percent_of_their_mean_size": 17.5}, "optB88-vdW against rev-vdW-DF2": {"on_each_member's_sign": {"agree": 4, "disagree": 0}, "on_each_pair's_order": {"agree": 5, "disagree": 0, "too_close_to_tell": 1}, "mean_difference": 0.05, "mean_absolute_difference_as_percent_of_the_mean_size": 2.0, "mean_absolute_difference_in_changes_between_members_as_percent_of_their_mean_size": 7.9}, "RPBE against rev-vdW-DF2": {"on_each_member's_sign": {"agree": 4, "disagree": 0}, "on_each_pair's_order": {"agree": 4, "disagree": 0, "too_close_to_tell": 2}, "mean_difference": 1.01, "mean_absolute_difference_as_percent_of_the_mean_size": 41.3, "mean_absolute_difference_in_changes_between_members_as_percent_of_their_mean_size": 22.2}}}]}